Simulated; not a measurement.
{"formula": "Cu2SbTe2", "space_group": "P6_3/mmc", "property": "optical response and colour of a metal", "method": {"name": "r²SCAN+rVV10", "program": "dft", "known_error": "In our tests on 21 metals, its reflectance near 633 nm missed the measured one by 4 percentage points in the median, but by 19 to 28 in copper, TiN and AuAl₂, and in an earlier test by 38 in VN."}, "notes": ["The spectrum is that of independent particles, without local fields or spin–orbit coupling. The free electrons' damping isn't calculated, but taken as 0.1 eV. The transitions between bands are smeared by 0.1 eV, and their lifetimes, which would smooth peaks and dips, are left out.", "A reflectance is a flat surface's at normal incidence, and the colour is that of its mirror reflection in daylight. They and ε are means over polarisations. The film is free-standing and has that mean ε, and the sunlight is AM1.5G. The sphere is far smaller than the wavelength, and a value for a range is a mean over photon energy. The dip is the lowest clear local minimum from 390 to 750 nm, and its place is only rough.", "r²SCAN+rVV10 puts the filled d bands of Cu too high, so any transitions from them begin too low, in a true metal by some tenths of an eV. Local fields would change ε most for light polarised perpendicular to its layers.", "The lowest plasmon is taken as the first energy at which ε₁ rises through zero with an ε₂ under 2, or under 5 if that zero is sharp. The strongest peak of energy loss can lie far higher. Over 8 eV ε₁ often grazes zero, so the plasmon can be many eV wide, and another zero could have counted. Its energy hasn't been tested against measurement."], "structure": {"cell": {"a": 4.099, "c": 15.524}, "sites": [["Cu", "4e", 0, 0, 0.1631], ["Sb", "2c", "1/3", "2/3", 0.25], ["Te", "4f", "1/3", "2/3", 0.5891]], "relaxed_in": "r²SCAN+rVV10", "starting_structure": "a calculated one from the Alexandria database"}, "values": {"unscreened_plasma_energy_of_free_electrons_eV": 3.88, "polarisation_of_plasmon_and_onset": "none, as they are those of the mean ε", "lowest_plasmon_eV": 16.64, "interband_onset_eV": null, "reflectance_percent": {"450 nm": 68, "550 nm": 65, "633 nm": 65, "650 nm": 66}, "permittivity_at_633_nm": {"ε1": -10, "ε2": 24}, "dip_in_reflectance": {"wavelength_nm": 570, "reflectance_percent": 64}, "interband_ε2": {"0.5 eV": 37, "0.75 eV": 56, "1 eV": 42, "1.25 eV": 50, "1.5 eV": 46, "2 eV": 23, "3 eV": 7.8, "5 eV": 9.5}, "plasmonic_quality_−ε1/ε2_at_633_nm": 0.42, "colour_CIELAB": {"L*": 85, "a*": -1, "b*": -2, "C*": 2}, "sunlight_absorbed_by_an_opaque_piece_percent": 34, "daylight_through_a_10_nm_film_percent": 18, "width_of_hyperbolic_range_eV": 0.0, "absorption_of_a_small_sphere_in_water_um2_per_um3": {"400 to 700 nm": 15, "700 to 1350 nm": 3.2}, "mean_interband_ε2_from_800_to_2500_nm": 47}, "ground_state": {"method": "r²SCAN+rVV10", "program": "dft", "energy_above_hull_meV_per_atom": 34, "magnetic_order": "none"}, "notes_on_the_results": {"notes": ["The free electrons' plasma energy is 3.88 eV (3.8 across c and 4.0 along c). The mean ε₁ first rises through zero at 0.53 eV, but with an ε₂ of 48 that is too damped to count as a plasmon. The lowest zero that is sharp, or has little loss, is the plasmon at 16.64 eV.", "Up to 8 eV, the mean ε₂ of the transitions between bands has local peaks of 58 at 0.8 eV and 11 at 4.8 eV. It is already over 1 at 0.3 eV, the lowest energy that is looked at, so no onset is given. A clear window, in which it stays under 1 just above the plasmon, is looked for only where the plasmon lies under 5 eV.", "At 633 nm, depending on the polarisation, it reflects 68% across c and 60% along c, a contrast of 8 points.", "Between 0.5 and 5 eV, a small sphere of it in water absorbs with its most prominent peak at 3.55 eV, where its cross-section for each volume is 64 μm² per μm³ and ε is −1.5 + 5.0i for the polarisation that absorbs most. The sphere's plasmon needs ε₁ near −3.5 and a small ε₂.", "From 3.69 eV to 4.78 eV, ε₁ is negative for one polarisation and positive for another, and that is the widest of several such stretches. But to count as hyperbolic it has to be larger in size than ε₂ in both, and no such range is 0.05 eV wide. Within that stretch it comes nearest at 4.09 eV, where ε is 2.2 + 5.4i across c and −2.5 + 6.6i along c."]}, "run_times": {"this_property": ["r²SCAN+rVV10 single point with independent-particle optics (10 atoms, 363 k-points, 150 bands, k·p interpolation between the k-points): 1.9 min on 4 vCPUs (AMD EPYC)."]}}